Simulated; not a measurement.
{"formula": "Co6InAs4", "space_group": "P-6m2", "property": "relaxed structure and formation energy", "method": {"name": "r²SCAN", "program": "dft", "known_error": "On magnetic metals in our tests, it missed measured formation enthalpies by 0.08 eV per atom and volumes by 2% on average. Its competing phases and elements may have used any of our builds. Put on one zero, their energies agreed within 0.13 meV per atom in nine of ten, but about one magnetic run in fifty ended in another state."}, "notes": ["A learned potential took the relaxation's first steps, and DFT finished it. No distortion of lower symmetry was looked for, except any that an order of spins or orbitals brings, so the crystal may be unstable against one.", "The hull is built from a list of measured and predicted phases of these elements, in the same method. Most of those were relaxed by a learned potential and then loosely by DFT, which in a few left the potential's cell as it was.", "In our tests the cohesive energies of 22 transition metals missed by 0.4 eV per atom on average, and a compound carries its elements' errors in proportion.", "The states at the Fermi level are averaged over about 0.1 eV.", "A label such as Co1 counts that element's sites, in the structure's order.", "Our list of phases has no other structure of this formula, so none was compared.", "r²SCAN puts the magnetic metals Cr, Fe and Co too low in energy beside many of their compounds, so one that has been made can seem unstable, most of all where that element is among its competing phases. In our tests, the formation energies of CoSb, Co₂P, Zr₂Co, HfCo₂, FeGe, FeSi and Cr₃Si lay about 0.1 to 0.2 eV per atom above measured ones, but those of Pt's alloys with Cr or Fe (CrPt₃, FePt, FePt₃ and Fe₃Pt) lay about as far below.", "r²SCAN can give a metal moments that are too large, or that the real one lacks, and can choose the wrong order."], "caution": "Some of these results are doubtful; see the notes after them.", "values": {"formation_energy_eV_per_atom": -0.014, "energy_above_hull_meV_per_atom": 170, "cohesive_energy_eV_per_atom": 3.85, "band_gap_eV": 0.0, "states_at_fermi_level_per_eV_per_atom": 0.52, "unenhanced_sommerfeld_coefficient_mJ_per_K2_per_mol_of_atoms": 1.23, "density_g_per_cm3": 8.79, "volume_Å3_per_atom": 13.2, "magnetic_order": "antiferromagnetic", "kind_of_order_is_decided_in_this_method": true, "net_moment_μB_per_formula_unit": 0.0, "dimensions_of_bonding": 3, "is_polar": false, "nearest_neighbours_Å": {"Co–As": 2.32, "In–As": 2.86}, "neighbours": {"Co1": "5 As at 2.41 Å and 6 Co (2 at 2.75 and 4 at 2.76 Å)", "Co2": "4 As (2 at 2.32 and 2 at 2.39 Å), 6 Co (4 at 2.76 and 2 at 2.84 Å) and 2 In at 2.94 Å [CoAs₄ tetrahedron, angles 94 to 116°]", "In": "6 As at 2.86 Å and 6 Co at 2.94 Å [InAs₆ trigonal prism]", "As1": "9 Co (6 at 2.39 and 3 at 2.41 Å)", "As2": "6 Co (2 at 2.32 and 4 at 2.41 Å) and 2 In at 2.86 Å"}, "shortest_distances_of_other_pairs_Å": {"In–In": 3.49}, "lowest_mixture_of_other_formulas": [{"formula": "CoAs2", "space_group": "P2_1/c", "share_of_atoms": 0.409, "formation_energy_eV_per_atom": -0.277, "structure_is_from": "the Materials Project"}, {"formula": "Co", "share_of_atoms": 0.409}, {"formula": "InAs", "space_group": "F-43m", "share_of_atoms": 0.182, "formation_energy_eV_per_atom": -0.39, "structure_is_from": "the Materials Project"}], "energy_above_that_mixture_meV_per_atom": 170}, "structure": {"cell": {"a": 6.93, "c": 3.491}, "sites": [["Co", "3j", 0.5342, 0.4658, 0], ["Co", "3k", 0.1969, 0.8031, 0.5], ["In", "1a", 0, 0, 0], ["As", "1c", "1/3", "2/3", 0], ["As", "3k", 0.8113, 0.1887, 0.5]], "relaxed_in": "r²SCAN", "before_relaxation": {"source": "a calculated one from the Alexandria database", "space_group": "P-6m2", "cell": {"a": 6.99, "c": 3.476}, "sites": [["Co", "3j", 0.5339, 0.4661, 0], ["Co", "3k", 0.1948, 0.8052, 0.5], ["In", "1a", 0, 0, 0], ["As", "1c", "1/3", "2/3", 0], ["As", "3k", 0.8085, 0.1915, 0.5]]}}, "notes_on_the_results": {"notes": ["Through its 5 As, Co1 shares edges with 8 Co and 2 In, and corners with 12 Co (Co–As–Co 120 to 134°) and 4 In. Through its 4 As, Co2 shares edges with 6 Co and 2 In, and corners with 14 Co (Co–As–Co 94 to 140°). Through its 6 As, In shares faces with 2 In, edges with 12 Co, and corners with 12 Co.", "The formation energy is relative to ferromagnetic fcc Co (lower in r²SCAN than its usual form), tetragonal In and black As (not its usual form).", "A non-collinear magnetic order, of which none was calculated, is likely to be lower.", "In its magnetic order, a distortion shifts atoms by up to 0.01 Å, which is averaged out in the structure that is given."]}, "run_times": {"relaxation_and_ground_state": ["The learned potential PET-OMat, first guess at the structure, which DFT may not use (11 atoms): 8 s on 4 vCPUs (Intel Xeon).", "r²SCAN single point, 11 runs (11 atoms): from 14 s (112 k-points, spin-polarised) to 59 s (686 k-points, spin-polarised) on 4 vCPUs (Intel Xeon), summing to 7.3 min.", "r²SCAN single point, 11 runs (spin-polarised): from 19 s (22 atoms, 5×5×5 k-mesh, light settings) to 2.4 min (22 atoms, 512 k-points) on 16 vCPUs, summing to 9.6 min.", "r²SCAN relaxation, 2 runs (spin-polarised, 5 steps): 22 s (11 atoms, 396 k-points) and 86 s (22 atoms, 128 k-points) on 16 vCPUs (AMD EPYC).", "r²SCAN single point (11 atoms, 250 k-points, spin-polarised, light settings): 78 s on 4 vCPUs (Intel Xeon).", "r²SCAN single point with band energies (22 atoms, 512 k-points, bands at 218 k-points, spin-polarised): 5.4 min on 16 vCPUs (AMD EPYC).", "Together these used 5.1 vCPU-hours."]}}